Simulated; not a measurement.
{"formula": "C16H14N2O4S", "space_group": "P-1", "property": "relaxed structure and formation energy", "method": {"name": "r²SCAN+rVV10", "program": "dft", "known_error": "On molecular and organic crystals with hydrogen in our tests, none with a Hubbard U, it put 14 formation energies 0.1 eV per atom below their measured enthalpies, and made volumes 5% too small, on average. Its competing phases and elements may have used any of our builds. Put on one zero, their energies agreed within 0.13 meV per atom in nine of ten, but about one magnetic run in fifty ended in another state."}, "notes": ["The hull is built from a list of measured and predicted phases of these elements, in the same method. Most of those were relaxed by a learned potential and then loosely by DFT, which in a few left the potential's cell as it was.", "The formation energy leaves out zero-point energy, which matters with so much hydrogen, and in our tests those of compounds rich in N–H bonds lay 0.06 to 0.19 eV per atom below their measured enthalpies.", "The cohesive energy is relative to free atoms, and not to free molecules.", "An organic compound can lie far above the hull and still keep, since its bonds change only over high barriers.", "The groups are judged by their atoms' distances, and leave out bonds to metals.", "A label such as C1 counts that element's sites, in the structure's order.", "The formation energy is relative to graphite, H₂ molecules, O₂ molecules, N₂ molecules and orthorhombic S₈.", "Our list of phases has no other structure of this formula, so none was compared.", "In a crystal of molecules, the gap in r²SCAN+rVV10 was typically 35 to 45% narrower than by G₀W₀ in our tests."], "structure": {"cell": {"a": 6.709, "b": 9.662, "c": 11.77, "alpha": 78.11, "beta": 74.24, "gamma": 80.86}, "sites": [["C", "2i", 0.0828, 0.0201, 0.2898], ["C", "2i", 0.1063, 0.7549, 0.3518], ["C", "2i", 0.1363, 0.9435, 0.6356], ["C", "2i", 0.1565, 0.6332, 0.2874], ["C", "2i", 0.1621, 0.4893, 0.3314], ["C", "2i", 0.1746, 0.8431, 0.1489], ["C", "2i", 0.1999, 0.6859, 0.1649], ["C", "2i", 0.2136, 0.3978, 0.248], ["C", "2i", 0.2524, 0.5962, 0.0812], ["C", "2i", 0.2589, 0.4502, 0.1254], ["C", "2i", 0.2856, 0.2318, 0.85], ["C", "2i", 0.2872, 0.378, 0.8147], ["C", "2i", 0.3424, 0.1434, 0.7633], ["C", "2i", 0.3436, 0.438, 0.6942], ["C", "2i", 0.4064, 0.2026, 0.6423], ["C", "2i", 0.404, 0.3493, 0.609], ["H", "2i", 0.1161, 0.0924, 0.2041], ["H", "2i", 0.1269, 0.4476, 0.4265], ["H", "2i", 0.1395, 0.8548, 0.5902], ["H", "2i", 0.1942, 0.0308, 0.3393], ["H", "2i", 0.1911, 0.0329, 0.5667], ["H", "2i", 0.222, 0.2843, 0.2798], ["H", "2i", 0.2354, 0.1848, 0.9437], ["H", "2i", 0.2391, 0.447, 0.8814], ["H", "2i", 0.2658, 0.9621, 0.8913], ["H", "2i", 0.2848, 0.6377, -0.014], ["H", "2i", 0.3011, 0.3757, 0.0631], ["H", "2i", 0.3392, 0.5525, 0.6688], ["H", "2i", 0.4498, 0.393, 0.5144], ["H", "2i", 0.456, 0.1365, 0.5737], ["O", "2i", 0.0624, 0.7563, 0.4587], ["O", "2i", 0.195, 0.9315, 0.0576], ["O", "2i", 0.2711, 0.7541, 0.8003], ["O", "2i", 0.4745, 0.1236, 0.3722], ["N", "2i", 0.1174, 0.8771, 0.2636], ["N", "2i", 0.3268, 0.9967, 0.802], ["S", "2i", 0.3299, 0.8815, 0.7172]], "relaxed_in": "r²SCAN+rVV10", "before_relaxation": {"source": "a measured one from the Crystallography Open Database", "space_group": "P-1", "cell": {"a": 6.978, "b": 9.763, "c": 11.891, "alpha": 78.37, "beta": 74.46, "gamma": 81.06}, "sites": [["C", "2i", 0.0672, 0.026, 0.2905], ["C", "2i", 0.098, 0.7631, 0.3525], ["C", "2i", 0.1456, 0.9396, 0.6383], ["C", "2i", 0.1515, 0.642, 0.2889], ["C", "2i", 0.1608, 0.5002, 0.3317], ["C", "2i", 0.1663, 0.8489, 0.1523], ["C", "2i", 0.1942, 0.6932, 0.168], ["C", "2i", 0.2156, 0.41, 0.2492], ["C", "2i", 0.2484, 0.6044, 0.0862], ["C", "2i", 0.2593, 0.4614, 0.1295], ["C", "2i", 0.2822, 0.2312, 0.8482], ["C", "2i", 0.2899, 0.3747, 0.8128], ["C", "2i", 0.3384, 0.1436, 0.764], ["C", "2i", 0.3512, 0.4318, 0.6962], ["C", "2i", 0.4059, 0.2005, 0.6461], ["C", "2i", 0.4096, 0.345, 0.6137], ["H", "2i", 0.104, 0.087, 0.214], ["H", "2i", 0.133, 0.468, 0.412], ["H", "2i", 0.152, 0.857, 0.602], ["H", "2i", 0.161, 0.038, 0.336], ["H", "2i", 0.188, 0.018, 0.579], ["H", "2i", 0.226, 0.31, 0.276], ["H", "2i", 0.23, 0.198, 0.929], ["H", "2i", 0.245, 0.427, 0.874], ["H", "2i", 0.267, 0.975, 0.869], ["H", "2i", 0.278, 0.638, 0.002], ["H", "2i", 0.291, 0.395, 0.073], ["H", "2i", 0.358, 0.529, 0.67], ["H", "2i", 0.446, 0.375, 0.529], ["H", "2i", 0.447, 0.146, 0.591], ["O", "2i", 0.0551, 0.765, 0.4573], ["O", "2i", 0.1874, 0.9348, 0.0621], ["O", "2i", 0.2732, 0.7587, 0.803], ["O", "2i", 0.4831, 0.1217, 0.3639], ["N", "2i", 0.1061, 0.8832, 0.2652], ["N", "2i", 0.3184, 0.9984, 0.803], ["S", "2i", 0.3283, 0.8829, 0.7213]]}}, "values": {"formation_energy_eV_per_atom": -0.221, "energy_above_hull_meV_per_atom": 216, "cohesive_energy_eV_per_atom": 5.09, "band_gap_eV": 2.35, "gap_is_direct": false, "least_direct_gap_eV": 2.36, "density_g_per_cm3": 1.54, "volume_Å3_per_atom": 9.65, "magnetic_order": "none", "covalent_groups_of_non_metals_per_formula_unit": {"C16H14N2O4S": 1}, "dimensions_of_bonding": 0, "is_polar": false, "nearest_neighbours_Å": {"H–N": 1.02, "C–H": 1.08, "C–O": 1.21, "C–C": 1.38, "C–N": 1.39, "O–S": 1.44}, "neighbours": {"C1": "2 H at 1.09 Å (108° apart), 1 N at 1.45 Å and 1 C at 1.52 Å (N–C–C 113°)", "C2 and C6": "1 O at 1.21 to 1.22 Å, 1 N at 1.39 to 1.40 Å and 1 C at 1.47 to 1.48 Å", "C3": "2 H at 1.09 Å (107° apart), 1 C at 1.52 Å and 1 S at 1.78 Å (C–C–S 116°)", "C4 and C7": "3 C at 1.38 to 1.48 Å", "C5, C8, C9, C10, C11, C12, C14, C15 and C16": "1 H at 1.08 to 1.09 Å and 2 C at 1.38 to 1.40 Å (C–C–C 117 to 121°)", "C13": "2 C at 1.40 Å and 1 N at 1.41 Å", "H1, H2, H3, H4, H5, H6, H7, H8, H10, H11, H12, H13 and H14": "1 C at 1.08 to 1.09 Å", "H9": "1 N at 1.02 Å, facing 1 O at 1.86 Å (N–H···O 166°)", "O1 and O2": "1 C at 1.21 to 1.22 Å", "O3 and O4": "1 S at 1.44 Å", "N1": "3 C (1 at 1.39, 1 at 1.40 and 1 at 1.45 Å)", "N2": "1 H at 1.02 Å, 1 C at 1.41 Å and 1 S at 1.63 Å (C–N–S 126°)", "S": "2 O at 1.44 Å (119° apart), 1 N at 1.63 Å and 1 C at 1.78 Å"}, "lowest_mixture_of_other_formulas": [{"formula": "C", "share_of_atoms": 0.423}, {"formula": "H2O", "space_group": "R-3", "share_of_atoms": 0.216, "formation_energy_eV_per_atom": -1.067, "structure_is_from": "the Materials Project"}, {"formula": "(NH4)2S", "space_group": "Fm-3m", "share_of_atoms": 0.173, "formation_energy_eV_per_atom": -0.377, "structure_is_from": "OQMD"}, {"formula": "(NH4)2CO3·H2O", "space_group": "Pnma", "share_of_atoms": 0.153, "formation_energy_eV_per_atom": -0.855, "structure_is_from": "OQMD"}, {"formula": "(NH4)2S5", "space_group": "P2_1/c", "share_of_atoms": 0.034, "formation_energy_eV_per_atom": -0.3, "structure_is_from": "the Materials Project"}], "energy_above_that_mixture_meV_per_atom": 216}, "measured": ["Measured at an unlisted temperature: a = 6.978 Å, b = 9.763 Å, c = 11.891 Å, α = 78.37°, β = 74.46° and γ = 81.06° (Acta Crystallographica C, 2018; COD 2020981). The relaxed volume is 6.0% smaller. In the measured cell, the relaxed fractional coordinates put every atom but H within 0.13 Å of its measured place, and every H within 0.27 Å. A measured place of H is often rough, above all where it was found with X-rays, which hardly see H and put it too near the atom that it is bonded to."], "notes_on_the_results": {"notes": ["DFT reaches this structure both by itself and after a learned potential has taken the relaxation's first steps. No distortion of lower symmetry was looked for, except any that an order of spins or orbitals brings, so the crystal may be unstable against one.", "Its volume ends 6% smaller than in the measured structure from which it began. The calculation leaves out thermal and zero-point expansion.", "The strongest bonds, judged by their lengths, form separate C₁₆H₁₄O₄N₂S groups, and the shortest contact between those is H–O at 1.86 Å. Between atoms other than H it is O–N at 2.86 Å.", "No moments survive from a start with parallel spins.", "The band gap is indirect, from the zone-boundary point k = (0, 0.5, 0.5) to the zone-boundary point k = (0, 0, 0.5). The least direct gap lies at the zone-boundary point k = (0, 0, 0.5). Here k is in the reciprocal axes of the conventional cell."]}, "run_times": {"relaxation_and_ground_state": ["The learned potential PET-MAD, first guess at the structure, which DFT may not use (74 atoms): 31 s on 4 vCPUs (Intel Xeon).", "r²SCAN+rVV10 single point, 2 runs (74 atoms, spin-polarised): 22 s (12 k-points) and 25 s (18 k-points) on 16 vCPUs (Intel Xeon).", "r²SCAN+rVV10 relaxation, 4 runs (74 atoms): from 8 s (18 k-points, 2 steps) to 34 s (72 k-points, 2 steps) on 16 vCPUs (AMD EPYC), summing to 99 s.", "r²SCAN+rVV10 single point with band energies, 2 runs (74 atoms, 18 k-points, bands at 68 k-points): 26 to 38 s each on 16 vCPUs.", "Together these used 58 vCPU-minutes."]}}